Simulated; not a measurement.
{"formula": "CsSrTiI6", "space_group": "P1", "property": "orbital make-up of the electronic states", "method": {"name": "r²SCAN+U+rVV10 (U = 1.4 eV on Ti), with Löwdin's projections of the states", "program": "our DFT code", "known_error": "In our tests on eleven compounds of Cr to Ni, VASP's U, which acts on other orbitals than our DFT code's, gave the d states 1 to 9 points more of the valence edge, in one made the lowest empty state another band's, and moved the d states' centre up by up to 0.4 eV and the anion's p down by up to 0.6 in the five where those were compared, while another choice of orbitals often changes a share by 10 to 60% of itself."}, "notes": ["Our DFT code projects the states on free atoms' orbitals, made orthogonal by Löwdin's method, and our own script averages over energy, so counts and shares are approximate.", "A shell's centre is the mean energy of the middle 80% of its filled states, over all its element's atoms, and its marks are the means around their 10% and 90% points. Its count includes its share of the bonds, so a formally empty shell has one too.", "Energies are from the valence-band top, and states are counted down to −17 eV. A shell may have gaps between its marks, so its centre is a mean and needn't be a level. Weight in a distant band can pull a mark far out, and the centre too.", "The U lowers the filled states of the shell that it acts on and raises the empty ones, so these figures depend on its size.", "The shares of the highest filled and the lowest empty state are means over any states that are degenerate with them. Those within 0.3 eV can differ, since a flatter band nearby can outweigh that state.", "The rest of the states lies in shells that aren't named, such as most elements' outer s, or in no orbital, as between the atoms. Most metals' empty p shells aren't projected on, so their neighbours' counts and shares take in part of that weight.", "The empty d shell of Sr is projected on for the shares, and not for the counts.", "The empty d shell of Cs isn't projected on, so the other atoms' shares take in part of that weight.", "The d shell of Sr is wide enough to take in part of the neighbours' states, so its weight in the filled states can be too high.", "These states are calculated without spin–orbit coupling, which would split Cs 5p and I 5p.", "The remaining notes are on the crystal's structure and ground state.", "In our tests on five chlorides and bromides, the gap in r²SCAN with a U was up to 1.5 eV too narrow.", "r²SCAN+U+rVV10 can choose the wrong magnetic order, or give one to a crystal that really has none.", "A U can give moments to a compound with one d electron that really has none, as it does the metal SrVO₃, and VO₂, whose ions really pair.", "With a U, an order of the d orbitals can distort a crystal far more than it really does."], "caution": "The crystal's structure or ground state is in some doubt; see the notes after the results.", "values": {"filled_shells": {"Cs 5p": {"electrons_per_atom": 6.0, "centre_eV": -7.59, "lower_mark_eV": -7.6, "upper_mark_eV": -7.5}, "Ti 3d": {"electrons_per_atom": 2.5, "centre_eV": -1.65, "lower_mark_eV": -3.9, "upper_mark_eV": -0.1}, "I 5p": {"electrons_per_atom": 5.5, "centre_eV": -1.74, "lower_mark_eV": -3.0, "upper_mark_eV": -0.6}}, "shares_within_0.3_eV_of_the_valence_band_top_percent": {"Ti 3d": 57, "I 5p": 41, "Sr 4d": 1, "the rest": 2}, "shares_within_0.3_eV_of_the_conduction_band_bottom_percent": {"Ti 3d": 86, "I 5p": 11, "Sr 4d": 1, "the rest": 2}, "shares_of_the_highest_filled_state_percent": {"Ti 3d": 54, "I 5p": 43, "Sr 4d": 1, "the rest": 1}, "shares_of_the_lowest_empty_state_percent": {"Ti 3d": 86, "I 5p": 10, "Sr 4d": 2, "the rest": 3}, "other_spins_edge_below_the_valence_band_top_eV": 0.43, "other_spins_edge_above_the_conduction_band_bottom_eV": 0.7, "top_and_bottom_have_opposite_spins": false}, "structure": {"cell": {"a": 6.887, "b": 7.888, "c": 7.928, "alpha": 60.53, "beta": 89.4, "gamma": 89.48}, "sites": [["Cs", "1a", 0, 0, 0], ["Sr", "1a", 0.3617, 0.3347, 0.3287], ["Ti", "1a", 0.2747, 0.6717, 0.6633], ["I", "1a", 0.0249, 0.9962, 0.5423], ["I", "1a", 0.0265, 0.464, 0.9937], ["I", "1a", 0.027, 0.5474, 0.4627], ["I", "1a", 0.5033, 0.3357, 0.7314], ["I", "1a", 0.5055, 0.7365, 0.9184], ["I", "1a", 0.5058, 0.9252, 0.3327]], "relaxed_in": "r²SCAN+U+rVV10 (U = 1.4 eV on Ti)", "starting_structure": "a calculated one from the Alexandria database"}, "ground_state": {"method": "r²SCAN+U+rVV10", "program": "our DFT code", "energy_above_hull_meV_per_atom": 61, "magnetic_order": "ferromagnetic", "kind_of_order_is_decided_in_this_method": false}, "notes_on_the_results": {"notes": ["The highest energy at which Cs 5p holds most of the states is −7.51 eV, and the next band begins 3.55 eV above that.", "The remaining notes are on the crystal's structure and ground state.", "The crystal's relaxation moved far from the starting structure.", "The crystal's relaxation began in space group P312 with 9 atoms in the primitive cell, and didn't keep that symmetry.", "The magnetic order is undecided, since the lowest states are too close to rank with confidence.", "The gap depends on the order: in r²SCAN+U+rVV10 and on the same k-points, another state, with opposed spins and no net moment, has a gap that is 0.09 eV wider.", "The electrons with a U may settle in several states, and this is the lowest that a search found in this cell."]}, "run_times": {"this_property": ["Our DFT code, r²SCAN+U+rVV10 single point with density of states, 2 runs (9 atoms, 4×4×4 k-mesh, 8×8×8 k-mesh for the density of states, spin-polarised): 2.1 to 5.3 min each on 16 vCPUs.", "Of these, the runs added for the analysis of the shells (methods run: r²SCAN+U+rVV10) used 86 vCPU-minutes.", "Of these, the runs added for the analysis of the band edges (methods run: r²SCAN+U+rVV10) used 34 vCPU-minutes.", "A calculation may also rest on runs that weren't added for it."]}}